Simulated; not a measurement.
{"formula": "MgSc2S4", "space_group": "Fd-3m", "property": "pair of antisites", "of": {"defect": "Mg and Sc on each other's sites", "charge": 0}, "method": {"name": "r²SCAN supercell, relaxed in a fixed cell", "program": "dft", "known_error": "It wasn't checked against measurement; in our tests larger cells changed it by up to 0.52 eV, and may change it by more where the two atoms aren't neighbours or leave their sites."}, "notes": ["Two nearby atoms of unlike elements, from among Mg and Sc, were exchanged in a supercell of 70 atoms that repeats every 10.7 Å, and all atoms were relaxed in the fixed cell.", "Only the neutral defect was calculated, though in a crystal with a gap a charged one may cost less.", "The remaining notes are on the crystal's structure and ground state.", "The gap in r²SCAN is typically 20 to 30% too narrow, by our tests."], "structure": {"origin_choice": 2, "cell": {"a": 10.663}, "sites": [["Mg", "8a", 0.125, 0.125, 0.125], ["Sc", "16d", 0.5, 0.5, 0.5], ["S", "32e", 0.2577, 0.2577, 0.2577]], "relaxed_in": "r²SCAN", "starting_structure": "a measured one from the Crystallography Open Database"}, "values": {"energy_to_exchange_two_nearby_atoms_eV": 1.01}, "ground_state": {"method": "r²SCAN", "program": "dft", "energy_above_hull_meV_per_atom": 0, "magnetic_order": "none"}, "notes_on_the_results": {"notes": ["The pair is Mg–Sc (4.42 Å), whose exchange takes 1.01 eV.", "The mean distance to the atoms that were nearest to each site goes from 2.45 to 2.44 Å with Sc on Mg's site (4 S) and from 2.59 to 2.60 Å with Mg on Sc's site (6 S).", "The crystal's gap in r²SCAN is 1.99 eV, and the swap leaves no level deep in it, and no free electrons or holes.", "A learned potential (PET-OMat) gave DFT its first guess, and found no other low minimum by pushing the atoms around this pair, leaving aside any in which it goes back."]}, "run_times": {"this_property": ["The learned potential PET-OMat, relaxations of a supercell with an antisite pair (70 atoms, 1 defect position): 32 s on 16 vCPUs (Intel Xeon).", "r²SCAN relaxation in a fixed cell, 2 runs (70 atoms, 4 k-points, 4 steps): 21 to 31 s each on 16 vCPUs (Intel Xeon).", "r²SCAN single point, 3 runs (70 atoms): from 26 s (4 k-points, spin-polarised) to 55 s (3×3×3 k-mesh) on 16 vCPUs, summing to 1.8 min.", "r²SCAN single point, 2 runs (14 atoms): 6 s (20 k-points) and 10 s (135 k-points) on 4 vCPUs (AMD EPYC).", "Together these used 52 vCPU-minutes.", "Its runs, timed or not, include those on the perfect crystal."]}}